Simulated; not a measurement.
{"formula": "BaGeOF4", "space_group": "Pbcm", "property": "band gap under pressure", "method": {"name": "r²SCAN, from cells of slightly less and more volume with the shape and atoms relaxed, at 0 K", "program": "dft", "known_error": "In our tests of r²SCAN on nine mostly stiff crystals without moments, the gap's dE/d ln V was on average 1.0 eV from the measured one and its dE/dP 7 meV per GPa, though a soft crystal's error per GPa can be many times that."}, "notes": ["The remaining notes are on the crystal's structure and ground state.", "The gap of a halide in r²SCAN is typically 25 to 35% too narrow, by our tests."], "structure": {"cell": {"a": 5.304, "b": 13.34, "c": 5.34}, "sites": [["Ba", "4d", 0.2362, 0.1008, 0.25], ["Ge", "4d", 0.1994, 0.8234, 0.25], ["O", "4c", 0.941, 0.25, 0], ["F", "4d", 0.0809, 0.4093, 0.25], ["F", "4d", 0.4902, 0.2689, 0.25], ["F", "8e", 0.321, 0.5837, 0.517]], "relaxed_in": "r²SCAN", "starting_structure": "a guess, made by putting other elements into another crystal's structure, and relaxing or resizing it with learned potentials"}, "values": {"gap_slope_with_pressure_meV_per_GPa": 66.8, "gap_slope_with_log_volume_eV": -4.5, "least_direct_gap_slope_with_log_volume_eV": -4.5, "hydrostatic_bulk_modulus_GPa": 67.3}, "ground_state": {"method": "r²SCAN", "program": "dft", "energy_above_hull_meV_per_atom": 0, "band_gap_eV": 5.06, "magnetic_order": "none"}, "notes_on_the_results": {"notes": ["With 2% less and more volume (steps of 0.02 in ln V), and the shape and atoms relaxed, the pressure changes by +1.42 and −1.28 GPa, which is a bulk modulus of 67.3 GPa. Each 1% of volume changes a by 0.59%, b by 0.21% and c by 0.20%.", "The r²SCAN gap changes by +91 meV when squeezed and by −89 meV when stretched, so dE/d ln V is −4.50 eV and dE/dP is 66.8 meV per GPa.", "The gap stays direct, so the least direct gap has nearly the same slope."]}, "run_times": {"this_property": ["r²SCAN relaxation in a fixed cell, 6 runs (28 atoms, 100 k-points): from 16 s (3 steps) to 33 s (6 steps) on 16 vCPUs (AMD EPYC), summing to 2.3 min.", "r²SCAN single point with band energies, 3 runs (28 atoms, 36 k-points, bands at 33 k-points): 9 to 12 s each on 16 vCPUs (AMD EPYC), summing to 33 s.", "Together these used 46 vCPU-minutes."]}}